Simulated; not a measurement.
{"formula": "CrFe2Ni", "space_group": "I4/mmm", "property": "electric field gradients and quadrupole couplings", "method": {"name": "r²SCAN", "program": "our DFT code", "known_error": "In our tests on 74 crystals, none a known magnet or with a U, 83 quadrupole couplings lay typically 10% from the measured ones, but small ones can be far off, and in four salts with nearly degenerate d orbitals Fe's Mössbauer splittings were mostly 1.6 to 3 times too large."}, "notes": ["The gradients are for atoms at rest. Vzz is the tensor's principal value of largest size. A coupling is the size of eQVzz/h, for the isotope's tabulated quadrupole moment Q (Stone, IAEA, INDC(NDS)-0833, 2021).", "The gradient at Ni is less sure than the known error says. In our repeats of gradients over 0.3 × 10²¹ V/m² that passed our other checks, our DFT code's and VASP's sizes differed by over a quarter at 17 of 48 sites of Ni and 12 of 44 of Ir, against 4% of all others.", "The gradients are those of the magnetic state, whose order, uneven filling of the orbitals or slight distortion can give a site a gradient or an asymmetry that the structure's symmetry forbids. Where it makes a site's atoms differ, the largest is given. An NQR line leaves out the hyperfine field of that order, which would split it.", "The remaining notes are on the crystal's structure and ground state.", "r²SCAN puts the magnetic metals Cr, Fe and Co too low in energy beside many of their compounds, so one that has been made can seem unstable, most of all where that element is among its competing phases.", "r²SCAN can give a metal moments that are too large, or that the real one lacks, and can choose the wrong order."], "caution": "Some of these results are doubtful; see the notes after them.", "values": {"sites": {"Cr": {"Vzz_1e21_V_per_m2": -0.69, "asymmetry": 0.0, "Vzz_axis": "along c", "isotope": "53Cr", "quadrupole_coupling_size_MHz": 2.49, "highest_NQR_line_MHz": 1.24}, "Fe": {"Vzz_1e21_V_per_m2": 3.84, "asymmetry": 0.0}, "Ni": {"Vzz_1e21_V_per_m2": -3.65, "asymmetry": 0.0, "isotope": "61Ni", "quadrupole_coupling_size_MHz": 14.3, "highest_NQR_line_MHz": 7.15}}}, "structure": {"cell": {"a": 3.565, "c": 7.388}, "sites": [["Cr", "2a", 0, 0, 0], ["Fe", "4d", 0, 0.5, 0.25], ["Ni", "2b", 0, 0, 0.5]], "relaxed_in": "r²SCAN", "starting_structure": "a calculated one from the Alexandria database"}, "ground_state": {"method": "r²SCAN", "program": "our DFT code", "energy_above_hull_meV_per_atom": 90, "magnetic_order": "ferrimagnetic"}, "notes_on_the_results": {"notes": ["By Löwdin's projections, Cr's d orbitals hold 5.09 electrons, and dxy + dx²−y² − (dxz + dyz)/2 − dz² is −0.03, with z along the axis of Vzz. These counts move charge from anions to cations, so they compare only between sites with like neighbours, and to about 0.03 electron. A positive imbalance makes Vzz more positive, but uneven p orbitals, which aren't counted, often outweigh it.", "At Fe and Ni, a coarser mesh of k-points may change the gradient by up to a quarter, or by 0.04 × 10²¹ V/m² where it is small."]}, "run_times": {"this_property": ["Our DFT code, r²SCAN single point with electric field gradients, 2 runs (4 atoms, spin-polarised): 36 s (8,192 k-points) and 74 s (21,296 k-points) on 16 vCPUs (AMD EPYC).", "Our DFT code, r²SCAN single point (4 atoms, 4,500 k-points, spin-polarised): 95 s on 4 vCPUs (AMD EPYC).", "Together these used 36 vCPU-minutes."]}}